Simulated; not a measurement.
{"formula": "Li2AgThCl8", "space_group": "P-1", "property": "relaxed structure and formation energy", "method": {"name": "r²SCAN+rVV10", "program": "our DFT code"}, "notes": ["DFT took every step of the relaxation. No distortion of lower symmetry was looked for, except any that an order of spins or orbitals brings, so the crystal may be unstable against one.", "The values with spin–orbit coupling rest on a further run, with no atom moved and the spins started along c. All the others leave it out. In our tests on ThN and ThTe, the coupling raised the formation energy by 0.01 eV per atom in our DFT code, but by 0.06 and 0.03 in VASP.", "The hull is built from a list of measured and predicted phases of these elements, in the same method. Most of those were relaxed by a learned potential and then loosely by DFT, which in a few left the potential's cell as it was.", "In our tests the cohesive energies of 22 transition metals missed by 0.4 eV per atom on average, and a compound carries its elements' errors in proportion.", "In our tests the cohesive energies of Th to Cm missed by up to 1 eV per atom.", "A label such as Cl1 counts that element's sites, in the structure's order.", "The formation energy is relative to bcc Li, fcc Ag, fcc Th and Cl₂ molecules.", "Our list of phases has no other structure of this formula, so none was compared.", "Thorium has no stable isotope, so this crystal is radioactive.", "Its gap is called direct or indirect in the zone of the magnetic cell, which is twice as large as the crystal's primitive cell and folds its bands.", "Without a U, the gap in r²SCAN+rVV10 of a compound with moments on an open d shell can be several times too narrow.", "r²SCAN+rVV10 can choose the wrong magnetic order, or give one to a crystal that really has none."], "caution": "Some of these results are doubtful; see the notes after them.", "structure": {"cell": {"a": 6.054, "b": 6.279, "c": 7.701, "alpha": 87.94, "beta": 88.17, "gamma": 85.14}, "sites": [["Li", "2i", 0.4934, 0.4888, 0.2317], ["Ag", "1a", 0, 0, 0], ["Th", "1b", 0, 0, 0.5], ["Cl", "2i", 0.2299, 0.1624, 0.7588], ["Cl", "2i", 0.2644, 0.1727, 0.2605], ["Cl", "2i", 0.2703, 0.6435, 0.5041], ["Cl", "2i", 0.2582, 0.672, 0.0023]], "relaxed_in": "r²SCAN+rVV10", "before_relaxation": {"source": "a calculated one from the Alexandria database", "space_group": "P-1", "cell": {"a": 6.802, "b": 6.989, "c": 8.597, "alpha": 76.24, "beta": 86.44, "gamma": 72.03}, "sites": [["Li", "2i", 0.47, 0.3661, 0.2031], ["Ag", "1a", 0, 0, 0], ["Th", "1b", 0, 0, 0.5], ["Cl", "2i", 0.118, 0.157, 0.7327], ["Cl", "2i", 0.2538, 0.1478, 0.2874], ["Cl", "2i", 0.2984, 0.6456, 0.5964], ["Cl", "2i", 0.3128, 0.6965, 0.0226]]}}, "values": {"formation_energy_eV_per_atom": -1.854, "energy_above_hull_meV_per_atom": 77, "cohesive_energy_eV_per_atom": 3.79, "band_gap_eV": 0.62, "gap_is_direct": false, "least_direct_gap_eV": 0.66, "density_g_per_cm3": 3.63, "volume_Å3_per_atom": 24.28, "magnetic_order": "antiferromagnetic", "kind_of_order_is_decided_in_this_method": true, "net_moment_μB_per_formula_unit": 0.0, "formation_energy_with_spin_orbit_eV_per_atom": -1.854, "band_gap_with_spin_orbit_eV": 0.61, "dimensions_of_bonding": 3, "is_polar": false, "nearest_neighbours_Å": {"Ag–Cl": 2.48, "Li–Cl": 2.49, "Th–Cl": 2.66}, "neighbours": {"Li": "6 Cl at 2.49 to 2.87 Å [LiCl₆ octahedron, uneven bonds, angles 75 to 98°]", "Ag": "6 Cl (2 at 2.48, 2 at 2.52 and 2 at 2.90 Å) [AgCl₆ octahedron, uneven bonds]", "Th": "6 Cl (4 at 2.66 and 2 at 2.74 Å) [ThCl₆ octahedron]", "Cl1": "1 Ag at 2.52 Å, 1 Th at 2.74 Å and 1 Li at 2.87 Å", "Cl2": "1 Li at 2.51 Å, 1 Th at 2.66 Å and 1 Ag at 2.90 Å", "Cl3": "2 Li at 2.60 and 2.63 Å and 1 Th at 2.66 Å", "Cl4": "1 Ag at 2.48 Å and 2 Li at 2.49 and 2.50 Å"}, "shortest_distances_of_other_pairs_Å": {"Li–Li": 3.57, "Ag–Th": 3.85}, "lowest_mixture_of_other_formulas": [{"formula": "ThCl4", "space_group": "I4_1/a", "share_of_atoms": 0.417, "formation_energy_eV_per_atom": -2.589, "structure_is_from": "the Materials Project"}, {"formula": "LiCl", "space_group": "Fm-3m", "share_of_atoms": 0.333, "formation_energy_eV_per_atom": -2.126, "structure_is_from": "the Materials Project"}, {"formula": "Ag3Cl5", "space_group": "C2/m", "share_of_atoms": 0.222, "formation_energy_eV_per_atom": -0.621, "structure_is_by_analogy": true}, {"formula": "Cl2", "space_group": "Cmce", "share_of_atoms": 0.028, "formation_energy_eV_per_atom": -0.207, "structure_is_from": "the Materials Project"}], "energy_above_that_mixture_meV_per_atom": 77, "lower_form_from_a_second_start": {"space_group": "P-1", "cell": {"a": 7.04, "b": 6.23, "c": 7.992, "alpha": 86.85, "beta": 72.05, "gamma": 65.97}, "sites": [["Li", "2i", 0.4049, 0.373, 0.1659], ["Ag", "1a", 0, 0, 0], ["Th", "1b", 0, 0, 0.5], ["Cl", "2i", 0.2202, 0.0699, 0.7069], ["Cl", "2i", 0.2806, 0.0558, 0.2002], ["Cl", "2i", 0.2546, 0.5429, 0.458], ["Cl", "2i", 0.2543, 0.5861, -0.0542]]}}, "notes_on_the_results": {"notes": ["The crystal's relaxation moved far from the starting structure.", "Through its 6 Cl, Li shares edges with 2 Li, and corners with 4 Ag and 4 Th. Through its 6 Cl, Ag shares edges with 2 Th, and corners with 8 Li. Through its 6 Cl, Th shares edges with 2 Ag, and corners with 8 Li.", "Started from a learned potential's guess instead, DFT relaxes the crystal into another form, with space group P-1 and 25.30 Å³ per atom, which is 4 meV per atom lower. That form is antiferromagnetic, with moments of up to 0.39 μB within atomic spheres.", "Neighbours in that form: Li has 4 Cl at 2.35 to 2.44 Å [LiCl₄, with angles of 95 to 138°]. Ag has 6 Cl (2 at 2.43, 2 at 2.51 and 2 at 3.03 Å) [AgCl₆ octahedron, uneven bonds, angles 85 to 95°]. Th has 6 Cl (2 at 2.65, 2 at 2.70 and 2 at 2.75 Å) [ThCl₆ octahedron]. Cl1 has 1 Ag at 2.51 Å and 1 Th at 2.75 Å. Cl2 has 1 Li at 2.44 Å, 1 Th at 2.70 Å and 1 Ag at 3.03 Å. Cl3 has 1 Li at 2.35 Å and 1 Th at 2.65 Å. Cl4 has 2 Li at 2.39 and 2.40 Å and 1 Ag at 2.43 Å. The shortest Li–Li distance is 3.23 Å, Li–Ag 3.70 Å and Ag–Th 4.00 Å.", "The other values and the later notes are of the crystal, and not of that form."], "on_the_method": {"known_error": "On compounds with a large volume per atom in our tests, it missed measured formation enthalpies by 0.06 eV per atom and volumes by 1.7% on average. Its competing phases and elements may have used any of our builds. Put on one zero, their energies agreed within 0.13 meV per atom in nine of ten, but about one magnetic run in fifty ended in another state."}}, "run_times": {"relaxation_and_ground_state": ["The learned potential PET-MAD, first guess at the structure, which DFT may not use (12 atoms): 10 s on 4 vCPUs (AMD EPYC).", "Our DFT code, r²SCAN+rVV10 single point, 38 runs (spin-polarised): from 6 s (12 atoms, 48 k-points, light settings) to 41 s (12 atoms, 144 k-points) on 16 vCPUs, summing to 11 min.", "Our DFT code, r²SCAN+rVV10 single point, 2 runs (12 atoms, 48 k-points, light settings): 14 s each on 4 vCPUs (Intel Xeon).", "Our DFT code, r²SCAN+rVV10 relaxation, 5 runs (12 atoms, spin-polarised): from 10 s (64 k-points, 2 steps) to 36 s (72 k-points, 9 steps) on 16 vCPUs (Intel Xeon), summing to 1.8 min.", "Our DFT code, r²SCAN+rVV10 single point with band energies, 4 runs (24 atoms, spin-polarised): from 20 s (24 k-points, bands at 14 k-points) to 2.1 min (72 k-points, bands at 142 k-points) on 16 vCPUs (Intel Xeon), summing to 5.0 min.", "Our DFT code, r²SCAN+rVV10+SOC single point with band energies (24 atoms, 24 k-points, bands at 14 k-points): 64 s on 16 vCPUs (Intel Xeon).", "Together these used 5.2 vCPU-hours."]}}